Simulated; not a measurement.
{"formula": "Na2RaFeV2O8", "space_group": "C2/m", "property": "orbital make-up of the electronic states", "method": {"name": "r²SCAN+U (U = 2.5 eV on Fe and 1 eV on V), with Löwdin's projections of the states", "program": "our DFT code", "known_error": "In our tests on eleven compounds of Cr to Ni, VASP's U, which acts on other orbitals than our DFT code's, gave the d states 1 to 9 points more of the valence edge, in one made the lowest empty state another band's, and moved the d states' centre up by up to 0.4 eV and the anion's p down by up to 0.6 in the five where those were compared, while another choice of orbitals often changes a share by 10 to 60% of itself."}, "notes": ["Our DFT code projects the states on free atoms' orbitals, made orthogonal by Löwdin's method, and our own script averages over energy, so counts and shares are approximate.", "A shell's centre is the mean energy of the middle 80% of its filled states, over all its element's atoms, and its marks are the means around their 10% and 90% points. Its count includes its share of the bonds, so a formally empty shell has one too.", "What a shell has below the lowest energy that is counted, as in the 2s bands of N, O and F, is left out, so its count can be short.", "Energies are from the valence-band top, and states are counted down to −12 eV. A shell may have gaps between its marks, so its centre is a mean and needn't be a level. Weight in a distant band can pull a mark far out, and the centre too.", "The U lowers the filled states of the shell that it acts on and raises the empty ones, so these figures depend on its size.", "The shares of the highest filled and the lowest empty state are means over any states that are degenerate with them. Those within 0.3 eV can differ, since a flatter band nearby can outweigh that state.", "The rest of the states lies in shells that aren't named, such as most elements' outer s, or in no orbital, as between the atoms. Most metals' empty p shells aren't projected on, so their neighbours' counts and shares take in part of that weight.", "The empty d shell of Ra is projected on for the shares, and not for the counts.", "The d shell of Ra is wide enough to take in part of the neighbours' states, so its weight in the filled states can be too high.", "The values leave out spin–orbit coupling.", "The remaining notes are on the crystal's structure and ground state.", "Nearly all the compounds of Ra from which the hull is built are copies of like elements' compounds, so a missing competing phase is likelier than usual.", "In our tests on oxides, the gap in r²SCAN with a U missed measured ones by 0.5 eV on average, and was about as often too wide as too narrow.", "r²SCAN+U can choose the wrong magnetic order, or give one to a crystal that really has none.", "With a U, an order of the d orbitals can distort a crystal far more than it really does."], "caution": "The crystal's structure or ground state is in some doubt; see the notes after the results.", "structure": {"cell": {"a": 9.825, "b": 5.595, "c": 7.167, "beta": 90.02}, "sites": [["Na", "4i", 0.3363, 0, 0.6674], ["Ra", "2a", 0, 0, 0], ["Fe", "2c", 0, 0, 0.5], ["V", "4i", 0.333, 0, 0.2337], ["O", "4i", 0.1701, 0, 0.3179], ["O", "4i", 0.3349, 0, 0.9973], ["O", "8j", 0.0856, 0.2528, 0.6784]], "relaxed_in": "r²SCAN+U (U = 2.5 eV on Fe and 1 eV on V)", "starting_structure": "a guess, made by putting other elements into another crystal's structure, with its cell estimated from like compounds, by learned potentials and a fit to DFT's volumes"}, "values": {"filled_shells": {"Fe 3d": {"electrons_per_atom": 6.1, "centre_eV": -3.77, "lower_mark_eV": -6.5, "upper_mark_eV": -0.6}, "V 3d": {"electrons_per_atom": 3.0, "centre_eV": -5.09, "lower_mark_eV": -6.2, "upper_mark_eV": -3.8}, "O 2p": {"electrons_per_atom": 5.0, "centre_eV": -4.13, "lower_mark_eV": -5.9, "upper_mark_eV": -2.5}}, "shares_within_0.3_eV_of_the_valence_band_top_percent": {"Fe 3d": 84, "O 2p": 10, "V 3d": 4, "the rest": 1}, "shares_within_0.3_eV_of_the_conduction_band_bottom_percent": {"V 3d": 63, "O 2p": 20, "Fe 3d": 11, "Ra 6d": 1, "the rest": 6}, "shares_of_the_highest_filled_state_percent": {"Fe 3d": 83, "O 2p": 16, "V 3d": 1, "the rest": 1}, "shares_of_the_lowest_empty_state_percent": {"V 3d": 64, "Fe 3d": 16, "O 2p": 15, "Ra 6d": 2, "the rest": 3}, "other_spins_edge_below_the_valence_band_top_eV": 1.71, "other_spins_edge_above_the_conduction_band_bottom_eV": 0.2, "top_and_bottom_have_opposite_spins": false}, "ground_state": {"method": "r²SCAN+U", "program": "our DFT code", "energy_above_hull_meV_per_atom": 0, "magnetic_order": "ferromagnetic", "kind_of_order_is_decided_in_this_method": false}, "notes_on_the_results": {"notes": ["The remaining notes are on the crystal's structure and ground state.", "The crystal's relaxation began in space group P-3m1 with 14 atoms in the primitive cell, and didn't keep that symmetry.", "The magnetic order is undecided, since the lowest states are too close to rank with confidence.", "The gap depends on the order: in r²SCAN+U and on the same k-points, another state, with opposed spins and no net moment, has a gap that is 0.07 eV wider.", "The electrons with a U may settle in several states, and this is the lowest that a search found in this cell."]}, "run_times": {"this_property": ["Our DFT code, r²SCAN+U single point with density of states, 2 runs (14 atoms, 100 k-points, 1,152-point k-mesh for the density of states, spin-polarised): 76 s to 1.8 min each on 16 vCPUs (Intel Xeon).", "Of these, the runs added for the analysis of the shells (methods run: r²SCAN+U) used 20 vCPU-minutes.", "Of these, the runs added for the analysis of the band edges (methods run: r²SCAN+U) used 29 vCPU-minutes.", "A calculation may also rest on runs that weren't added for it."]}}